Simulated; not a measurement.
{"formula": "CdZnSi2P4", "space_group": "I-4", "property": "point defect", "of": {"defect": "interstitial H"}, "method": {"name": "r²SCAN supercell at one k-point, searched from several starting structures in PBEsol, corrected for its size, and set against HSE06's band edges", "program": "VASP 6.6.1, with our DFT code for the band edges and the permittivity, and pydefect 0.10.1 for the correction", "known_error": "Hydrogen's levels were 0.07 eV from measured ones on average in eight semiconductors; formation energies were 0.5 eV off for Schottky and Frenkel pairs, nearly all in halides, and a like calculation of neutral oxygen vacancies was 0.8 eV off."}, "notes": ["Charges from +1 to −1 were calculated, in a supercell of 48 atoms whose images lie 10.2 Å apart. There, at one mean-value k-point, away from Γ, VASP relaxed ten defect structures with PBEsol, and then, with r²SCAN, the best at each charge that the defect held. A relaxation stops, often at its first step in the second functional, once it is predicted to gain under 4 meV more in the first or 8 meV in the second, and that gain is counted. One that runs out of steps may have up to 50 meV left. The size correction (after Kumagai and Oba) uses a static permittivity of 11.6 to 11.8 by axis.", "H₂ is taken as no richer than at 1000 K and 1 bar, and all else is at 0 K.", "Only its likeliest places were calculated, so a lower one may have been missed. Only the nearest neighbours are listed, so longer bonds may be left out.", "The remaining notes are on the crystal's structure and ground state.", "The gap in r²SCAN is typically 20 to 30% too narrow, by our tests."], "structure": {"cell": {"a": 5.527, "c": 10.512}, "sites": [["Cd", "2a", 0, 0, 0], ["Zn", "2c", 0, 0.5, 0.25], ["Si", "2b", 0, 0, 0.5], ["Si", "2d", 0, 0.5, 0.75], ["P", "8g", 0.2183, 0.2385, 0.6304]], "relaxed_in": "r²SCAN", "starting_structure": "a calculated one from the Open Quantum Materials Database"}, "values": {"host_band_gap_eV": 2.13, "stable_charges": [1, -1], "transition_levels": [{"charges": "+1/-1", "above_valence_band_eV": 1.48, "below_conduction_band_eV": 0.65}], "formation_energy_with_fermi_level_at_valence_band_top_eV": {"+1": 0.47, "-1": 3.43}, "formation_energy_with_fermi_level_in_mid_gap_eV": 1.54, "growth_for_these_energies": {"favours_the_defect": "most", "chemical_potentials_from_elements_at_0_K_eV": {"H": -0.71}, "in_equilibrium_with": ["H₂ gas at 1000 K and 1 bar"]}}, "ground_state": {"method": "r²SCAN", "program": "our DFT code", "energy_above_hull_meV_per_atom": 14, "magnetic_order": "none"}, "notes_on_the_results": {"notes": ["Aligned by the mean electrostatic potential, HSE06's valence-band top lies 0.31 eV below r²SCAN's, and its conduction-band bottom 0.10 eV above r²SCAN's, whose gap is 1.72 eV with the supercell's settings. Unless it is said below, a deep level stays put while those edges move, so its depth changes by that edge's shift.", "The level (+1/−1) takes more than one electron at once (negative U), and there the charge 0 lies 0.61 eV higher by a hydrogen-like estimate.", "At a charge of +1, it has 1 P at 1.39 Å. At a charge of −1, it has 1 Si at 1.54 Å."]}, "run_times": {"this_property": ["Our DFT code, r²SCAN single point (8 atoms, 4×4×4 k-mesh): 6 s on 4 vCPUs (AMD EPYC).", "Our DFT code, HSE06 single point with band energies (8 atoms, 4×4×4 k-mesh, bands at 1 k-point): 25 s on 16 vCPUs (AMD EPYC).", "Our DFT code, r²SCAN single point with band energies (8 atoms, 128 k-points, bands at 4 k-points): 14 s on 4 vCPUs (Intel Xeon).", "Our DFT code, r²SCAN DFPT Γ-point phonons, permittivity and Born charges with their ground state (8 atoms, 5×5×5 k-mesh, further k-points of its own for the field's response): 24 s on 16 vCPUs (AMD EPYC).", "pydefect, finite-size charge corrections, 10 runs: 2 to 3 s each on 4 vCPUs, summing to 25 s.", "Its runs, timed or not, include those on the perfect crystal, and any on an element, but not those behind its hull of competing phases."]}}